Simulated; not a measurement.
{"formula": "MgSeO3", "space_group": "Pnma", "property": "point defect", "of": {"defect": "interstitial Li"}, "method": {"name": "HSE06 supercell at one k-point, with the atoms held where r²SCAN left them after a search in PBEsol, and corrected for its size", "program": "VASP 6.6.1, with our DFT code for the band gap and the permittivities, and pydefect 0.10.1 for the correction"}, "notes": ["Charges from +1 to −3 were calculated, in a supercell of 80 atoms whose images lie 10.0 Å apart. There, at one mean-value k-point, away from Γ, VASP relaxed eleven defect structures with PBEsol, and then, with r²SCAN, the best at each charge that the defect held. A relaxation stops, often at its first step in the second functional, once it is predicted to gain under 4 meV more in the first or 8 meV in the second, and that gain is counted. One that runs out of steps may have up to 50 meV left. The size correction (after Kumagai and Oba) uses a static permittivity of 7.2 to 10.6 by axis.", "Only its likeliest places were calculated, so a lower one may have been missed. Only the nearest neighbours are listed, so longer bonds may be left out.", "The remaining notes are on the crystal's structure and ground state.", "A real form can lie above another if it is made at high pressure or temperature. DFT can also misrank two forms, as r²SCAN puts rutile above anatase, and hcp Co above bcc.", "The gap in r²SCAN is typically 20 to 30% too narrow, by our tests."], "caution": "Some of these results are doubtful; see the notes after them.", "structure": {"cell": {"a": 5.933, "b": 7.663, "c": 5.004}, "sites": [["Mg", "4a", 0, 0, 0], ["Se", "4c", 0.0224, 0.25, 0.4819], ["O", "4c", 0.0691, 0.25, 0.8208], ["O", "8d", 0.1825, 0.0787, 0.3619]], "relaxed_in": "r²SCAN", "starting_structure": "a calculated one from the Materials Project"}, "values": {"host_band_gap_eV": 5.61, "stable_charges": [1], "further_charges_may_be_stable": true, "transition_levels": []}, "ground_state": {"method": "r²SCAN", "program": "our DFT code", "energy_above_hull_meV_per_atom": 37, "magnetic_order": "none"}, "notes_on_the_results": {"notes": ["VASP then ran HSE06 on five of the defect's structures and on the perfect cell, with the atoms held. Those are the states that were stable in r²SCAN or might become so, and the hybrid hasn't tested any other charge. The valence-band top is the perfect cell's highest level, moved by r²SCAN's step from its k-point to the true top, and the gap of 5.6 eV is HSE06's by our DFT code.", "The study in r²SCAN has these doubts. A charge more negative than 0 would be unusual for this defect, and isn't counted. Whether a charge more negative than +1 is stable isn't known, since that turns on an energy that this method can't give. The hybrid ran only on its structures, so a level beside a charge of −1 isn't settled here either.", "As the Fermi level rises through the gap, the defect's charge seems to go from +1 to −1, then −3. (+1/−1) isn't settled, and came out 3.68 eV above the valence-band top and 1.93 eV below the conduction-band bottom. It takes more than one electron at once (negative U), and there the charge 0 lies 0.28 eV higher. (−1/−3) isn't settled, and came out 4.15 eV above the valence-band top and 1.47 eV below the conduction-band bottom. It takes more than one electron at once, but there the charge −2 lies 0.04 eV higher, so near that a negative U isn't shown.", "Counting from the valence-band top, the study from r²SCAN's energies, in the same gap, has (+1/−1) at 3.61 eV; (−1/−2) at 3.99 eV; (−2/−3) at 4.15 eV. Not all of that study's levels are settled.", "At a charge of +1, it has 4 O at 1.78 to 1.88 Å. At a charge of −1, it has 3 O at 1.82 to 1.88 Å, and one Se atom has moved 1.1 Å away from it. At a charge of −3, it has 3 O at 1.90 to 1.94 Å and 1 Se at 2.24 Å, and one O atom has moved 1.1 Å away from it.", "At a charge of −1 or −3 the defect has more electrons than its kind usually holds. The extra electrons may be trapped on the host's atoms beside it, and no run shows whether they would be lower if trapped far away.", "HSE06 often makes so wide a gap too narrow, by a few tenths of an eV or, in the widest, by over 2 eV, so levels may lie further from one edge or both than is given, and one just inside the true gap may be missed.", "The remaining notes are on the crystal's structure and ground state.", "The crystal lies 37 meV per atom above another structure of this formula, one built by analogy with a form of NiSeO₃, in space group C2/c."], "on_the_method": {"known_error": "This sort of defect wasn't checked systematically, but donors' levels deeper than 0.1 eV were 0.3 eV from measured ones on average, and anion vacancies' 0.5 eV."}}, "run_times": {"this_property": ["Our DFT code, r²SCAN single point (20 atoms, 54 k-points): 10 s on 4 vCPUs (AMD EPYC).", "Our DFT code, HSE06 single point with band energies (20 atoms, 24 k-points, bands at 2 k-points): 53 s on 16 vCPUs (AMD EPYC).", "Our DFT code, r²SCAN single point with band energies (20 atoms, 96 k-points, bands at 4 k-points): 14 s on 4 vCPUs (AMD EPYC).", "Our DFT code, r²SCAN DFPT Γ-point phonons, permittivity and Born charges with their ground state (20 atoms, 54 k-points, further k-points of its own for the field's response): 34 s on 16 vCPUs (AMD EPYC).", "pydefect, finite-size charge corrections, 17 runs: 2 s each on 4 vCPUs, summing to 34 s.", "Its runs, timed or not, include those on the perfect crystal, and the semilocal search for the defect's structures."]}}